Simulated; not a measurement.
{"formula": "Li3TeSe3Cl", "space_group": "R3m", "property": "electric field gradients and quadrupole couplings", "method": {"name": "r²SCAN+rVV10", "program": "dft", "known_error": "In our tests on 74 crystals, 83 quadrupole couplings of various elements lay typically 10% from the measured ones, and within 25% four times in five, though small ones can be far off."}, "notes": ["The gradients are for atoms at rest. Vzz is the tensor's principal value of largest size. A coupling is the size of eQVzz/h, for the isotope's tabulated quadrupole moment Q (Stone, IAEA, INDC(NDS)-0833, 2021).", "Spin–orbit coupling is left out, which can move the gradients at and beside Te. In our tests it moved some heavy elements' by next to nothing, and Bi's in Bi₂Se₃ by over half.", "The remaining notes are on the crystal's structure and ground state.", "The gap in r²SCAN+rVV10 is typically 20 to 30% too narrow, by our tests."], "structure": {"cell": {"a": 7.832, "c": 11.418}, "sites": [["Li", "9b", 0.1683, 0.8317, 0], ["Te", "3a", 0, 0, 0.6579], ["Se", "9b", 0.1678, 0.8322, 0.2263], ["Cl", "3a", 0, 0, 0.9906]], "relaxed_in": "r²SCAN+rVV10", "starting_structure": "a calculated one, made by putting other elements into a structure from the Materials Project or the Crystallography Open Database and relaxing it with the learned potential PET-OMat"}, "values": {"sites": {"Li": {"Vzz_1e21_V_per_m2": -0.03, "asymmetry": 0.64, "isotope": "7Li", "quadrupole_coupling_size_MHz": 0.029, "highest_NQR_line_MHz": 0.015}, "Te": {"Vzz_1e21_V_per_m2": -36.0, "asymmetry": 0.0}, "Se": {"Vzz_1e21_V_per_m2": 52.6, "asymmetry": 0.02}, "Cl": {"Vzz_1e21_V_per_m2": -2.25, "asymmetry": 0.0, "Vzz_axis": "along c", "isotope": "35Cl", "quadrupole_coupling_size_MHz": 4.44, "highest_NQR_line_MHz": 2.22}}}, "ground_state": {"method": "r²SCAN+rVV10", "program": "dft", "energy_above_hull_meV_per_atom": 47, "magnetic_order": "none"}, "notes_on_the_results": {"notes": ["By Löwdin's projections, Cl's p orbital along the axis of Vzz holds 1.94 electrons, and the two across it 1.92 each on average. These counts move charge from anions to cations, so they compare only between sites with like neighbours, and to about 0.03 electron. In our tests an imbalance of under 0.2 electron followed the gradient poorly."]}, "run_times": {"this_property": ["r²SCAN+rVV10 single point with electric field gradients (8 atoms, 200 k-points): 11 s on 4 vCPUs (AMD EPYC).", "r²SCAN+rVV10 single point (8 atoms, 200 k-points): 16 s on 4 vCPUs (AMD EPYC).", "Together these used 1.8 vCPU-minutes."]}}